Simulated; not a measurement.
{"formula": "ZrPd2Zn3", "space_group": "P4mm", "property": "plasma frequency and Fermi velocity", "method": {"name": "r²SCAN", "program": "The DFT code and BoltzTraP2 26.3.1", "known_error": "In our tests on 28 metals, its plasma frequencies missed the measured ones by 13% in the median and were mostly too high, most of all in the magnets Fe and FeSn, at 1.7 and 2.6 times the measured."}, "notes": ["BoltzTraP2 interpolated the bands from 216 irreducible k-points. The sums over the Fermi surface are at 300 K, without spin–orbit coupling. The plasma frequency is Drude's, unscreened. All electrons are taken to have one mean free path λ, which isn't calculated. Correlations that make electrons heavier are left out.", "These are the figures of the magnetic order that is given, and can change much with that order."], "caution": "The crystal's structure or ground state is in some doubt; see the notes after the results.", "values": {"plasma_frequency_eV": 5.21, "rms_fermi_velocity_1e5_m_per_s": 5.88, "resistivity_times_mean_free_path_1e-16_ohm_m2": 11.6, "lowest_plasma_frequency_eV": 4.27, "highest_plasma_frequency_eV": 5.63, "resistivity_times_mean_free_path_along_best_axis_1e-16_ohm_m2": 9.68, "resistivity_times_mean_free_path_along_worst_axis_1e-16_ohm_m2": 19.0, "spin_polarisation_of_current_percent": -7}, "structure": {"cell": {"a": 3.179, "c": 9.21}, "sites": [["Zr", "1a", 0, 0, 0], ["Pd", "1a", 0, 0, 0.3537], ["Pd", "1b", 0.5, 0.5, 0.8043], ["Zn", "1a", 0, 0, 0.6561], ["Zn", "1b", 0.5, 0.5, 0.2029], ["Zn", "1b", 0.5, 0.5, 0.5009]], "relaxed_in": "r²SCAN", "starting_structure": "a calculated one from the Open Quantum Materials Database"}, "ground_state": {"method": "r²SCAN", "program": "dft", "energy_above_hull_meV_per_atom": 101, "magnetic_order": "ferromagnetic", "kind_of_order_is_decided_in_this_method": false}, "notes_on_the_results": {"notes": ["The plasma frequency is 5.63 eV in the ab plane and 4.27 along c, with a root mean square of 5.21.", "The resistivity times λ is 9.68 × 10⁻¹⁶ Ω m² in the ab plane and 19.0 along c, with a harmonic mean of 11.6.", "The mean plasma frequency is 3.55 eV for the majority spin and 3.82 eV for the minority spin, which add in squares. In these sums the two spins have 0.24 and 0.23 states per eV and atom, with root-mean-square velocities of 5.59 and 6.17 × 10⁵ m/s. With one relaxation time, the current's spin polarisation is 7%, in favour of the minority spin.", "The remaining notes are on the crystal's structure and ground state.", "The magnetic order is undecided, since the lowest states are too close to rank with confidence. DFT often gives a metal weak moments that the real one lacks, so this one's may not be real."]}, "run_times": {"this_property": ["r²SCAN single point with band energies (6 atoms, 968 k-points, bands at 90 k-points, spin-polarised): 93 s on 4 vCPUs (AMD EPYC).", "r²SCAN single point with band energies, 2 runs (6 atoms, 968 k-points, spin-polarised): 24 s (bands at 216 k-points) and 34 s (bands at 320 k-points) on 16 vCPUs (Intel Xeon).", "BoltzTraP2, band interpolation and Boltzmann transport, 2 runs (6 atoms, 9 bands): 16 s (216 irreducible k-points) and 18 s (90 irreducible k-points) on 4 vCPUs (AMD EPYC).", "Together these used 24 vCPU-minutes."]}}